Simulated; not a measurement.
{"formula": "Sn2OF2", "space_group": "P2_1/m", "property": "band gap under pressure", "method": {"name": "r²SCAN+rVV10, from cells of slightly less and more volume with the shape and atoms relaxed, at 0 K", "program": "dft", "known_error": "In our tests of r²SCAN on nine mostly stiff crystals without moments, the gap's dE/d ln V was on average 1.0 eV from the measured one and its dE/dP 7 meV per GPa, though a soft crystal's error per GPa can be many times that."}, "notes": ["Its molecules, chains or layers are only weakly bound to one another, so the modulus, and any slope per GPa, is rough.", "The slopes leave out spin–orbit coupling, which can change them.", "The remaining notes are on the crystal's structure and ground state.", "The gap in r²SCAN+rVV10 is typically 20 to 30% too narrow, by our tests."], "caution": "Some of these results are doubtful; see the notes after them.", "structure": {"cell": {"a": 4.896, "b": 4.091, "c": 8.774, "beta": 96.66}, "sites": [["Sn", "2e", 0.1762, 0.25, 0.1731], ["Sn", "2e", 0.2509, 0.25, 0.5917], ["O", "2e", 0.9555, 0.25, 0.3955], ["F", "2e", 0.8081, 0.25, 0.0396], ["F", "2e", 1.0003, 0.25, 0.7775]], "relaxed_in": "r²SCAN+rVV10", "starting_structure": "a calculated one from the Alexandria database"}, "values": {"gap_slope_with_pressure_meV_per_GPa": -465, "gap_slope_with_log_volume_eV": 5.39, "least_direct_gap_slope_with_log_volume_eV": 2.6, "hydrostatic_bulk_modulus_GPa": 11.6}, "ground_state": {"method": "r²SCAN+rVV10", "program": "dft", "energy_above_hull_meV_per_atom": 65, "band_gap_eV": 1.68, "band_gap_with_spin_orbit_eV": 1.67, "magnetic_order": "none"}, "notes_on_the_results": {"notes": ["With 2% less and more volume (steps of 0.02 in ln V), and the shape and atoms relaxed, the pressure changes by +0.25 and −0.22 GPa, which is a bulk modulus of 11.6 GPa. Each 1% of volume changes a by 0.80%, b by 0.38% and c by −0.25%, and the angles too.", "The r²SCAN+rVV10 gap changes by −104 meV when squeezed and by +111 meV when stretched, so dE/d ln V is 5.39 eV and dE/dP is −464.7 meV per GPa.", "The least direct gap changes by −48 meV when squeezed and by +56 meV when stretched, so its dE/d ln V is 2.60 eV and its dE/dP is −224.0 meV per GPa.", "In this method a strain lowers the structure's energy, so it is mechanically unstable, and these results are for it with its symmetry kept.", "The remaining notes are on the crystal's structure and ground state.", "Another structure of this formula, a measured one (COD 2106752) in space group C2/m, lies 50 meV per atom below the crystal."]}, "run_times": {"this_property": ["r²SCAN+rVV10 relaxation in a fixed cell, 9 runs (10 atoms, 252 k-points): from 13 s (1 step) to 30 s (4 steps) on 16 vCPUs (Intel Xeon), summing to 2.9 min.", "r²SCAN+rVV10 single point with band energies, 3 runs (10 atoms, 60 k-points, bands at 73 k-points): 4 to 10 s each on 16 vCPUs (Intel Xeon), summing to 18 s.", "Together these used 51 vCPU-minutes."]}}